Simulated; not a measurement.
{"formula": "C10H10N2S6Zn", "space_group": "C2/c", "property": "point defect", "of": {"defect": "O on N's site"}, "method": {"name": "r²SCAN+rVV10 supercell at one k-point, searched from several starting structures in PBEsol, corrected for its size, and set against HSE06's band edges", "program": "VASP 6.6.1, with our DFT code for the band edges and the permittivity, and pydefect 0.10.1 for the correction"}, "notes": ["Charges from +1 to −1 were calculated, in a supercell of 116 atoms whose images lie 8.9 Å apart. There, at one mean-value k-point, away from Γ, VASP relaxed nine defect structures with PBEsol, and then, with r²SCAN+rVV10, the best at each charge that the defect held. A relaxation stops, often at its first step in the second functional, once it is predicted to gain under 4 meV more in the first or 8 meV in the second, and that gain is counted. One that runs out of steps may have up to 50 meV left. The size correction (after Kumagai and Oba) uses a static permittivity of 3.4 to 4.1 by axis.", "The remaining notes are on the crystal's structure and ground state.", "In a crystal of molecules, the gap in r²SCAN+rVV10 was typically 35 to 45% narrower than by G₀W₀ in our tests."], "caution": "Some of these results are doubtful; see the notes after them.", "structure": {"cell": {"a": 13.258, "b": 8.854, "c": 14.413, "beta": 112.42}, "sites": [["N", "8f", 0.0204, 0.0766, 0.3672], ["H", "8f", 0.0563, 0.3547, 0.5836], ["H", "8f", 0.1248, 0.3258, 0.0598], ["H", "8f", 0.1416, 0.1428, 0.1941], ["H", "8f", 0.1827, 0.0216, 0.4393], ["H", "8f", 0.2128, 0.1973, 0.5829], ["Zn", "4e", 0, 0.9321, 0.25], ["C", "8f", 0.0464, 0.2776, 0.5223], ["C", "8f", 0.0541, 0.2614, 0.0563], ["C", "8f", 0.064, 0.1592, 0.132], ["C", "8f", 0.1175, 0.0922, 0.4432], ["C", "8f", 0.1335, 0.1907, 0.5221], ["S", "8f", 0.0841, 0.4581, 0.2666], ["S", "8f", 0.1554, 0.3719, 0.8667], ["S", "8f", 0.1632, 0.1862, 0.784]], "relaxed_in": "r²SCAN+rVV10", "starting_structure": "a measured one from the Crystallography Open Database"}, "values": {"host_band_gap_eV": 3.3, "stable_charges": [1, 0, -1], "transition_levels": [{"charges": "+1/0", "above_valence_band_eV": 1.15, "below_conduction_band_eV": 2.15}, {"charges": "0/-1", "above_valence_band_eV": 2.42, "below_conduction_band_eV": 0.88}], "formation_energy_with_fermi_level_at_valence_band_top_eV": {"+1": 0.78, "0": 1.93, "-1": 4.35}, "formation_energy_with_fermi_level_in_mid_gap_eV": 1.93, "growth_for_these_energies": {"chemical_potentials_from_elements_at_0_K_eV": {"O": -2.56, "N": -0.96}, "in_equilibrium_with": ["the phases into which the crystal would decompose, in its place", "elemental C", "elemental S", "solid CH₄ from the Materials Project", "solid (NH₄)₂S₅ from the Materials Project", "solid H₂O from the Materials Project"]}, "unpaired_electrons": {"+1": 0, "0": 1, "-1": 0}, "capture_of_a_carrier": {"charge_before": 1, "captures": "electron", "zero_phonon_line_eV": 2.15, "relaxation_energy_eV": 0.47, "mean_phonon_energy_meV": 79, "huang_rhys_factor": null, "classical_barrier_to_nonradiative_capture_eV": 1.48, "emission_peak_if_radiative_eV": 1.67, "emission_width_at_300_K_eV": 0.48}}, "ground_state": {"method": "r²SCAN+rVV10", "program": "our DFT code", "energy_above_hull_meV_per_atom": 187, "magnetic_order": "none"}, "notes_on_the_results": {"notes": ["Aligned by the mean electrostatic potential, HSE06's valence-band top lies 0.44 eV below r²SCAN+rVV10's, and its conduction-band bottom 0.39 eV above r²SCAN+rVV10's, whose gap is 2.47 eV with the supercell's settings. Unless it is said below, a deep level stays put while those edges move, so its depth changes by that edge's shift.", "At a charge of +1, it has 2 C at 1.34 Å, where N had 2 C at 1.34 Å, and lies 0.3 Å off the site. At a charge of 0, with one unpaired electron and 76% of the atoms' spin on three C and one O, it has 2 C at 1.40 Å, where N had 2 C at 1.34 Å. At a charge of −1, it has 2 C at 1.36 to 1.43 Å, where N had 2 C at 1.34 Å, and lies 0.4 Å off the site, and one Zn atom has moved 0.9 Å away from the defect's site.", "By these energies the crystal can't form from H₂ and N₂ at 1000 K and 1 bar (−0.71 eV for H and −1.03 eV for N), so, of the growths that its competing phases allow, the one that needs the least of those gases is taken, whether or not it is the best. These energies put the crystal 187 meV per atom above its competing phases of other formulas, so it is taken as level with them, which narrows the chemical potentials' range or fixes them.", "At a charge of +1 the defect can capture an electron from the conduction-band bottom, which frees 2.15 eV. The atoms then move, by 6.3 amu^½ Å in mass-weighted distance, and give 0.47 eV to phonons, so the emission peaks at 1.67 eV. Of that relaxation, 0.07 eV is the correction for the cell's size, mostly for the ions' polarisation beyond it. The motion and its forces are only those within the cell. By the forces that set off that motion, the phonons' mean energy is 79 meV, and so the Huang–Rhys factor is 6.0. That makes the band 0.45 eV wide at half its height in the cold, and 0.48 eV at 300 K. The two states' parabolas cross 1.5 eV up, which is the classical barrier to capture without light. Any error in HSE06's gap passes into these energies. Stiff modes rule the phonons' mean energy, and far softer ones the atoms' motion, so that Huang–Rhys factor can't be trusted. The electron is taken from its band's edge, though by this method it first traps itself in this crystal, by 0.55 eV, which would lower the zero-phonon line by as much. In our tests in GaN, this method's emission peaks were 0.15 to 0.9 eV too low.", "No growth is in equilibrium with so unstable a crystal. Its own atoms' chemical potentials are on average 0.19 eV higher than those that are used, and one element's may be many times that, which would shift the formation energies, but not the levels.", "Only the nearest neighbours are listed, so longer bonds may be left out. HSE06 often makes so wide a gap too narrow, by a few tenths of an eV or, in the widest, by over 2 eV, so levels may lie further from one edge or both than is given, and one just inside the true gap may be missed. The edges' error also passes into the formation energies of charged states, and of those with a shallow or localised carrier.", "The remaining notes are on the crystal's structure and ground state.", "Its volume ends 5% smaller than in the measured structure from which it began. The calculation leaves out thermal and zero-point expansion."], "on_the_method": {"known_error": "Twenty donors' levels were 0.15 eV from measured ones on average, but the seven deeper than 0.1 eV were 0.4 off and the worst 1.4; formation energies were 0.5 eV off for Schottky and Frenkel pairs, nearly all in halides, and a like calculation of neutral oxygen vacancies was 0.8 eV off."}}, "run_times": {"this_property": ["Our DFT code, r²SCAN single point, 2 runs (58 atoms): 8 s (15 k-points) and 11 s (63 k-points) on 16 vCPUs (AMD EPYC).", "Our DFT code, r²SCAN single point with band energies, 3 runs (58 atoms): from 9 s (30 k-points, bands at 4 k-points) to 18 s (15 k-points, bands at 53 k-points) on 16 vCPUs (AMD EPYC), summing to 41 s.", "Our DFT code, HSE06 single point with band energies (58 atoms, 15 k-points, bands at 2 k-points): 6.5 min on 32 vCPUs (Intel Xeon).", "Our DFT code, r²SCAN DFPT Γ-point phonons, permittivity and Born charges with their ground state (58 atoms, 24 k-points, further k-points of its own for the field's response): 3.2 min on 16 vCPUs (AMD EPYC).", "pydefect, finite-size charge corrections, 11 runs: 3 to 4 s each on 4 vCPUs, summing to 35 s.", "Its runs, timed or not, include those on the perfect crystal, and any on an element, but not those behind its hull of competing phases."]}}